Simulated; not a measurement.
{"step": "Si2Cl6* → 2 SiCl3*", "covered_by": "(EtCp)*, 3 in the cell, or 1.9 a nm²", "abbreviations": {"EtCp": "ethylcyclopentadienyl, C7H9"}, "face": "NiSi(111)", "about": "Part of a network of reactions for the thermal atomic layer deposition of NiSi on itself. The slab was cut from the crystal at rev-vdW-DF2's lattice (a = 5.156, b = 3.364, c = 5.600 Å), and is 8.2 Å thick, with its lowest 57% of atoms held and Ni and Si outermost. In rev-vdW-DF2 it had the lowest surface energy, by only 1 to 3%, of 39 endings of 9 low-index faces that aren't polar, each in its smallest cell, at chemical potentials midway between those of the film's equilibria with its two neighbouring solids. In rev-vdW-DF2's tests of this slab with Cl, CO and an adatom, a finer k-mesh than the energies' moved an energy of adsorption by up to 0.01 eV (0.8%), a wider cell (where the site was the same) by 0.009 eV (0.7%), and more held layers by 0.03 eV (2.3%), where the percentages are of those energies' mean size.", "method": "Plane-wave PAW DFT in our DFT code. rev-vdW-DF2 made the structures and vibrations, from starts that learned potentials proposed, and r²SCAN+rVV10, optB88-vdW and RPBE are single points on those structures. optB88-vdW is close kin to rev-vdW-DF2, so their agreement shows little. RPBE has no dispersion, so it binds large fragments too weakly, to the slab and to each other. A star marks what is adsorbed. Energies are electronic, with no zero-point energy unless they say so. PET-MAD ran with D3 dispersion. The slab is Ni56Si64, with its lowest 68 atoms held, in a cell of 1.54 nm² by 27.5 Å, with a dipole correction. Its k-mesh is 2×2 shifted for structures and 3×3 shifted for energies, which are extrapolated from a Gaussian smearing of 0.2 eV. Each energy had a search for lower electronic states. rev-vdW-DF2's also tested for a magnet, and the other methods have spin only where it found one. In a bond or a structure the slab's atoms are marked (s) and the layer's (l), and z is from the slab's highest atom under the layer alone. Atoms count as bonded within 1.22 times the sum of their covalent radii plus 0.1 Å, and hollows of different stacking aren't told apart. Wavenumbers are with the slab held still, so by the reduced mass the stretch of a bond to one of its atoms is too low, by up to about half where that atom is much the lighter. The layer is held still too, so the stretch of a heavy atom's bond to one of its light atoms can be several times too low. The layer's copies are spectators, and whatever the equation names is added to them. Every structure has that same count, which stay whole on the slab but are arranged anew, and its energy is taken against the layer alone, as its own search arranged it, which needn't be the lowest way. What is added can squeeze the spectators into the rest of a small cell, which can cost more than on a wide face at this coverage. Only a metal atom that is added, bare or in a complex, may bond to spectators, and not if one of its ligands is their like. Any other bond to one counts as another species, and so as another step. Whether such a layer would form, or last at a process's temperature, isn't tested here. Each reactant and product is at its lowest found, in a cell of its own with the whole layer. But Si2Cl6* was sought by landing the free molecule, so a lower form may lie behind a barrier. A path may pass through such a form, and the values still count from the given one.", "the_layer_alone_in_rev-vdW-DF2": {"copies_by_their_bonds": {"C to 1 Si (×3)": 3}}, "search": "The learned potential PET-MAD began 36 scans and 80 guesses with the bonds half made, and refined the lowest. DFT tried 3 of its lowest paths, and a lower one may exist. Moves between sites, of the spectators too, are taken to be faster than the step.", "known_errors": ["Against 15 barriers of small molecules on Ru, Rh, Ir and NiAl, derived from measurements (three are those of functionals that match molecular beams, one of them RPBE), the mean absolute error was 0.41 eV (46% of the mean size) in rev-vdW-DF2, 0.50 (55%) in r²SCAN+rVV10, 0.35 (39%) in optB88-vdW and 0.16 (18%) in RPBE. On average rev-vdW-DF2 put the 7 from the gas 0.56 eV (77%) too low, the 5 splittings on the surface 0.29 eV (31%) too low and the 3 recombinations 0.28 eV (22%) too high. In rev-vdW-DF2, 29 differences between them of over 0.2 eV (0.87 on average) were 58% off, and 86% had the right sign. So rev-vdW-DF2 missed our pass mark (0.2 eV and 25%, with differences under 50% off and 85% right in sign). RPBE met it. Trends between faces are barely tested. No measured case had a halogen, a precursor or a large ligand, or was on Mo or a silicide.", "That check is of clean faces. Among spectators only two values were checked, water's binding among O on Ru and CO's barrier to burning among O on Rh (with 0.44 of a layer, against the measured 0.5), and the mean absolute error was 0.18 eV (20% of the mean size) in rev-vdW-DF2, 0.33 (37%) in r²SCAN+rVV10, 0.18 (21%) in optB88-vdW and 0.27 (30%) in RPBE. These are too few for a pass.", "A lower arrangement may exist. A fragment that is no step's reactant has seldom had such a start.", "Of 161 random states and tops on covered faces, a search twice as long from another seed found one lower by over 0.1 eV for 29 (18%), by 1.12 eV at most, and only a higher one for 25. It found one for 1 of the 2 that had none.", "In 14 random cases with no spin in the narrower cells, VASP's r²SCAN+rVV10 gave the saddles' heights over their two ends within 0.008 eV of this program's on average (1.0% of their mean size), and 0.04 eV at worst."], "outcome": "On the lowest proposed path DFT found no saddle, and its products relaxed straight back to the reactants. The path may rise further, so the barrier is a lower bound for it. The top is no stationary point: DFT relaxed it with its reacting coordinates held where PET-MAD's path was highest, and with springs on any other bond within the adsorbate that was about to part.", "top_above_the_reactants_eV": {"covered": {"rev-vdW-DF2": 1.15, "r²SCAN+rVV10": 1.64, "optB88-vdW": 1.09, "RPBE": 2.15, "range": "1.06 eV, 70% of their mean size (0.55 eV without RPBE)"}}, "top_above_the_free_molecule_eV": {"covered": {"rev-vdW-DF2": 0.54, "r²SCAN+rVV10": 1.02, "optB88-vdW": 0.25, "RPBE": 2.52, "range": "2.27 eV, 210% of their mean size (0.77 eV without RPBE)", "signs": "agree"}}, "rates": {"about": "By transition-state theory, at kT/h over the highest in free energy of the top and the two sides, with no tunnelling, diffusion or count of equivalent paths. Where two fragments meet, a constant is per site, and is to be multiplied by both coverages. The adsorbate's atoms vibrate harmonically on a rigid slab, with imaginary modes and those under 50 cm⁻¹ raised to that, which understates the entropy of what is loosely bound. They leave out the layer's own vibrations and the entropy of its arrangements. The products apart have no energy here, so no rise to them is counted.", "°C": [200, 300, 400], "forward": {"rev-vdW-DF2_zero_point_change_to_the_top_eV": -0.1, "rev-vdW-DF2_prefactor_over_the_top_at_300_°C_per_s": "6.1e+13", "log10_rate_constant_per_s": {"rev-vdW-DF2": [2.5, 4.6, 6.0], "r²SCAN+rVV10": [-2.8, 0.2, 2.3], "optB88-vdW": [3.1, 5.1, 6.5], "RPBE": [-8.2, -4.3, -1.5], "range": [11.3, 9.4, 8.0], "range_without_RPBE": [5.9, 4.9, 4.2]}}, "from_the_gas": {"about": "Of an ideal gas that is trapped at every collision, and then either leaves or takes this step, on 15 sites a nm². It assumes a free way to where the path begins, which may be a ready hole in the layer, so the real chance may be orders of magnitude lower.", "collisions_per_site_and_s_at_10_Pa": [4900.0, 4500.0, 4100.0], "log10_chance_per_collision_if_the_way_in_is_free": {"rev-vdW-DF2": [-8.6, -7.5, -6.6], "r²SCAN+rVV10": [-13.8, -11.7, -10.2], "optB88-vdW": [-5.5, -4.9, -4.4], "RPBE": [-29.6, -24.8, -21.4], "range": [24.1, 19.9, 17.0], "range_without_RPBE": [8.3, 6.8, 5.8]}}}, "in_rev-vdW-DF2": {"apart": {"Si2Cl6*": "it lies clear of the slab"}, "along_the_path": {"before": {"eV_against_the_top_on_the_structures_mesh": -1.14, "parting_Si2–Si5_Å": 2.34, "bonded": "no bond to the slab"}, "top": {"eV_against_the_top_on_the_structures_mesh": 0.0, "parting_Si2–Si5_Å": 3.37, "bonded": "Cl to 1 Si"}}, "at_the_top": {"bonds_to_the_slab_Å": {"Cl7–Si(s)": [2.2]}, "own_bonds_Å": {"Cl1–Si2": 2.14, "Si2–Cl3": 2.26, "Si2–Cl4": 2.17, "Si5–Cl6": 2.13, "Si5–Cl7": 2.59, "Si5–Cl8": 2.2}, "bader_charge_e": -1.44, "bader_charges_e": {"Cl1": -0.73, "Si2": 1.54, "Cl3": -0.72, "Cl4": -0.73, "Si5": 1.37, "Cl6": -0.73, "Cl7": -0.71, "Cl8": -0.73}, "work_function_eV": {"the_layer_alone": 3.83, "with_it": 5.36}, "wavenumbers_cm-1": "13i 23 33 37 42 46 51 55 59 73 80 92 135 142 151 183 193 197 248 273 349 390 429 451", "to_the_nearest_spectators_Å": ["Cl3–H(l) 2.59", "Cl7–H(l) 2.76", "Cl3–H(l) 2.82"], "structure_Å": "Cl1 0.00 0.00 5.53; Si2 1.24 1.26 4.31; Cl3 0.18 0.98 2.33; Cl4 0.41 3.21 4.80; Si5 3.97 -0.62 3.72; Cl6 4.85 0.47 5.32; Cl7 4.65 1.19 2.01; Cl8 5.72 -1.86 3.22; Si(s) 5.11 0.48 -0.03; H(l) -0.81 -1.41 2.32; H(l) 3.73 3.64 2.87; H(l) -2.13 2.39 3.11"}}, "notes": ["Some of the clean face's values are from a cell of another width.", "The clean face's top is no saddle.", "In RPBE the reactant lies above the free molecule at this structure, so barriers and rates from that state mean little there."], "run_times": ["a search for a fragment's layers with the learned potential PET-MAD (200 atoms): 2,948 s on 16 vCPUs (AMD EPYC).", "anneals by molecular dynamics, and relaxations with a learned potential, and not DFT (168 atoms): 89 s on one shared H100.", "relaxations with a learned potential, and not DFT (168 atoms): 2 s on one shared H100.", "rev-vdW-DF2 relaxation of a slab in our DFT code, 4 runs (168 atoms): 301 to 651 s each on 16 vCPUs (AMD EPYC).", "rev-vdW-DF2 single point on a slab in our DFT code, with a search for lower electronic states, 3 runs (168 to 176 atoms): 46 to 1,042 s each on 16 vCPUs (AMD EPYC, Intel Xeon).", "a search for a fragment's poses with the learned potential PET-MAD (128 atoms): 609 s on 16 vCPUs (AMD EPYC).", "a search for a step's saddles with the learned potential PET-MAD, 2 runs (128 to 176 atoms): 4,115 to 6,724 s each on 16 vCPUs (AMD EPYC).", "a search for a fragment's poses among spectators with the learned potential PET-MAD (176 atoms): 901 s on 16 vCPUs (AMD EPYC).", "rev-vdW-DF2 search for a saddle and its ends in our DFT code, with the learned potential PET-MAD choosing the steps (176 atoms): 3,212 s on 16 vCPUs (AMD EPYC).", "r²SCAN+rVV10 single point on a slab in our DFT code, with a search for lower electronic states, 2 runs (168 to 176 atoms): 475 to 742 s each on 16 vCPUs (AMD EPYC, Intel Xeon).", "optB88-vdW single point on a slab in our DFT code, with a search for lower electronic states, 2 runs (168 to 176 atoms): 131 to 180 s each on 16 vCPUs (AMD EPYC, Intel Xeon).", "RPBE single point on a slab in our DFT code, with a search for lower electronic states, 2 runs (168 to 176 atoms): 120 to 309 s each on 16 vCPUs (AMD EPYC, Intel Xeon).", "rev-vdW-DF2 force constants of an adsorbate by finite differences in our DFT code, 2 runs (176 atoms): 667 to 1,194 s each on 16 vCPUs (AMD EPYC, Intel Xeon)."]}